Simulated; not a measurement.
{"formula": "BaLa2O4", "space_group": "Pnma", "property": "point defect", "of": {"defect": "interstitial Ba"}, "method": {"name": "r²SCAN supercell at one k-point, searched from several starting structures in PBEsol, relaxed in VASP, given its energies by single points in our DFT code, corrected for its size, and set against HSE06's band edges", "program": "VASP 6.6.1 for the supercells' structures, with our DFT code for their energies, our DFT code for the band edges and the permittivity, and pydefect 0.10.1 for the correction", "known_error": "This sort of defect wasn't checked systematically, but donors' levels deeper than 0.1 eV were 0.4 eV from measured ones on average, and anion vacancies' 0.6 eV; formation energies were 0.5 eV off for Schottky and Frenkel pairs, nearly all in halides, and a like calculation of neutral oxygen vacancies was 0.8 eV off. All those tests but the oxygen vacancies' had VASP's energies for the supercells, and not our DFT code's. The cells weren't relaxed again in our DFT code, which would usually change the energies only slightly."}, "notes": ["Charges from +2 to 0 were calculated, in a supercell of 84 atoms whose images lie 10.7 Å apart. There, at one mean-value k-point, away from Γ, VASP relaxed seven defect structures with PBEsol, and then, with r²SCAN, the best at each charge that the defect held. A relaxation stops, often at its first step in the second functional, once it is predicted to gain under 4 meV more in the first or 8 meV in the second, and that gain is counted. One that runs out of steps may have up to 50 meV left. The size correction (after Kumagai and Oba) uses a static permittivity of 24 to 32 by axis.", "Only its likeliest places were calculated, so a lower one may have been missed. Only the nearest neighbours are listed, so longer bonds may be left out. HSE06 often makes so wide a gap too narrow, by a few tenths of an eV or, in the widest, by over 2 eV, so levels may lie further from one edge or both than is given, and one just inside the true gap may be missed. The edges' error also passes into the formation energies of charged states, and of those with a shallow or localised carrier.", "The remaining notes are on the crystal's structure and ground state.", "The gap in r²SCAN is typically 20 to 30% too narrow, by our tests."], "caution": "Some of these results are doubtful; see the notes after them.", "values": {"host_band_gap_eV": 4.55, "stable_charges": null, "transition_levels": [{"charges": "+2/+1", "above_valence_band_eV": null, "below_conduction_band_eV": null}], "formation_energy_with_fermi_level_at_valence_band_top_eV": {"+2": -2.72, "+1": null}, "formation_energy_with_fermi_level_in_mid_gap_eV": 1.83, "growth_for_these_energies": {"favours_the_defect": "most", "chemical_potentials_from_elements_at_0_K_eV": {"Ba": 0.0}, "in_equilibrium_with": ["elemental Ba"]}, "opposite_growth": {"chemical_potentials_from_elements_at_0_K_eV": {"Ba": -4.51}, "in_equilibrium_with": ["O₂ gas at 1000 K and 1 bar", "solid La₂O₃ from the Materials Project"], "adds_to_formation_energy_eV": 4.51}}, "structure": {"cell": {"a": 10.715, "b": 3.703, "c": 12.652}, "sites": [["Ba", "4c", 0.2508, 0.25, 0.1456], ["La", "4c", 0.0733, 0.25, 0.8851], ["La", "4c", 0.0844, 0.25, 0.3886], ["O", "4c", 0.0684, 0.25, 0.5778], ["O", "4c", 0.2852, 0.25, 0.8219], ["O", "4c", 0.3726, 0.25, 0.5164], ["O", "4c", 0.4915, 0.25, 0.2837]], "relaxed_in": "r²SCAN", "starting_structure": "a calculated one from the Materials Project"}, "ground_state": {"method": "r²SCAN", "program": "our DFT code", "energy_above_hull_meV_per_atom": 0, "magnetic_order": "none"}, "notes_on_the_results": {"notes": ["Aligned by the mean electrostatic potential, HSE06's valence-band top lies 0.72 eV below r²SCAN's, and its conduction-band bottom 0.25 eV above r²SCAN's, whose gap is 3.58 eV with the supercell's settings. Unless it is said below, a deep level stays put while those edges move, so its depth changes by that edge's shift.", "The formation energies and levels are from single points in our DFT code with r²SCAN, at the same k-point, on the structures that VASP relaxed: the perfect cell's and the defect's at charges of +2, +1 and 0. The elements' energies are our DFT code's too, as the chemical potentials are. The structures, the spins, the orbitals that decide which states count and the trapped electron's binding are VASP's. So are r²SCAN's own gap and band edges above.", "The level (+2/+1) isn't settled: at a charge of +1, the search for a trapped electron found only one that has at most a quarter of its orbital on any one atom, and whose depth this method can't give. Such a carrier can still be a small polaron that one atom shares with its neighbours. By r²SCAN or r²SCAN+rVV10, with the self-interaction taken out, most that we examined had over two thirds of their orbital on seven atoms. Whatever that state's energy, the charges +2 and 0 cross 4.47 eV above the valence-band top and 0.08 eV below the conduction-band bottom.", "At a charge of +2, it has 3 O at 2.44 Å, and one La atom has moved 1.1 Å away from it. At a charge of 0, it has 4 O at 2.39 to 2.52 Å, and one O atom has moved 1.0 Å away from it.", "Much of the conduction-band bottom lies on La, whose 4f levels r²SCAN misplaces, so the defect's levels are less sure than usual. No run was made at a negative charge, since the search stops where PBEsol shows no level of the defect's own for more electrons, so such a state isn't ruled out.", "These further numbers aren't settled. A state at a charge of +1 isn't counted, since a carrier might trap itself more deeply. If it is counted, then by r²SCAN's own states, at +2, +1 and 0, (+2/+1) lies 0.43 eV below the conduction-band bottom. At a charge of +1 the search for a trapped electron found one that is bound by 0.53 eV, but only 19% of it lies on its leading atom. The distortion that traps the electron costs 0.84 eV, so that its light would peak at 3.18 eV.", "Whether a charge more negative than +1 is stable isn't known, since that turns on an energy that this method can't give.", "These numbers aren't settled, and are only for information. The charges that came out stable are +2 and 0. With the Fermi level at the valence-band top, the formation energy came out at 1.77 eV or less at a charge of +1 and 6.22 eV at 0. A bound isn't a run's energy, but that of the next charge with a weakly bound carrier added. Counted from the valence-band top, the runs put the level (+2/0) at 4.47 eV.", "O₂ is taken as no richer than at 1000 K and 1 bar, and all else is at 0 K. With the Fermi level less than 1.36 eV above the valence-band top its energy is below zero, so it would form until it had pushed the Fermi level back.", "The remaining notes are on the crystal's structure and ground state.", "Learned potentials relaxed some other structures of this formula and put them higher, and DFT didn't calculate them, so one may still be lower."]}, "run_times": {"this_property": ["Our DFT code, r²SCAN single point, 5 runs: from 20 s (84 atoms, 1 k-point) to 3.0 min (85 atoms, 1 k-point, spin-polarised, charged cell) on 4 vCPUs, summing to 5.9 min.", "Our DFT code, HSE06 single point with band energies (28 atoms, 12 k-points, bands at 2 k-points): 4.3 min on 16 vCPUs (AMD EPYC).", "Our DFT code, r²SCAN single point with band energies (28 atoms, 48 k-points, bands at 4 k-points): 13 s on 16 vCPUs (AMD EPYC).", "Our DFT code, r²SCAN DFPT Γ-point phonons, permittivity and Born charges with their ground state (28 atoms, 20 k-points, further k-points of its own for the field's response): 88 s on 16 vCPUs (AMD EPYC).", "pydefect, finite-size charge corrections, 15 runs: 2 to 5 s each on 4 vCPUs, summing to 47 s.", "Its runs, timed or not, include those on the perfect crystal, and any on an element, but not those behind its hull of competing phases."]}}